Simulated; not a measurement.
{"formula": "K2BaPaTe4", "space_group": "P2/m", "property": "relaxed structure and formation energy", "method": {"name": "r²SCAN+rVV10", "program": "dft", "known_error": "On compounds of Pa to Cm in our tests, with or without rVV10, it missed over 50 measured formation enthalpies by 0.07 to 0.08 eV per atom and 147 volumes by 2.2% on average. Its competing phases and elements may have used any of our builds. Put on one zero, their energies agreed within 0.13 meV per atom in nine of ten, but about one magnetic run in fifty ended in another state."}, "notes": ["A learned potential took the relaxation's first steps, and DFT finished it. No distortion of lower symmetry was looked for, except any that an order of spins or orbitals brings, so the crystal may be unstable against one.", "The values with spin–orbit coupling rest on a further run, with no atom moved and the spins started along c. All the others leave it out. With Pa to Cm we haven't tested the coupling's effect on the formation energy against measurement, and it can differ much between functionals and between programs.", "The hull is built from a list of measured and predicted phases of these elements, in the same method. Most of those were relaxed by a learned potential and then loosely by DFT, which in a few left the potential's cell as it was.", "In our tests the cohesive energies of Th to Cm missed by up to 1 eV per atom.", "A label such as K1 counts that element's sites, in the structure's order.", "The formation energy is relative to bcc K, bcc Ba, tetragonal Pa and trigonal Te.", "Our list of phases has no other structure of this formula, so none was compared.", "Few compounds of Pa have been made, so a missing competing phase is likelier than usual.", "A partly filled 5f shell has several states in r²SCAN, and a calculation can end in one that is up to 0.1 eV per atom above the lowest, with another gap and another ranking of the magnetic orders.", "The moments on protactinium are the spins alone, without the orbital moment, which opposes the spin and is usually as large or larger. The real moments on protactinium, and their order, may be quite different, or they may vanish.", "Protactinium has no stable isotope, so this crystal is radioactive.", "Its gap is called direct or indirect in the zone of the magnetic cell, which is twice as large as the crystal's primitive cell and folds its bands.", "With moments on an open 5f shell, the gap in r²SCAN+rVV10 was typically one to two thirds of HSE06's in our tests, both without spin–orbit coupling, which may narrow them.", "With spin–orbit coupling a gap in r²SCAN+rVV10 is usually too narrow, so it needn't be nearer the real one than the gap without.", "r²SCAN+rVV10 can choose the wrong magnetic order, or give one to a crystal that really has none."], "values": {"formation_energy_eV_per_atom": -1.455, "energy_above_hull_meV_per_atom": 29, "cohesive_energy_eV_per_atom": 4.07, "band_gap_eV": 0.8, "gap_is_direct": true, "least_direct_gap_eV": 0.8, "density_g_per_cm3": 5.02, "volume_Å3_per_atom": 39.6, "magnetic_order": "antiferromagnetic", "kind_of_order_is_decided_in_this_method": true, "net_moment_μB_per_formula_unit": 0.0, "formation_energy_with_spin_orbit_eV_per_atom": -1.449, "band_gap_with_spin_orbit_eV": 0.57, "dimensions_of_bonding": 3, "is_polar": false, "nearest_neighbours_Å": {"Pa–Te": 3.07, "Ba–Te": 3.41, "K–Te": 3.43}, "neighbours": {"K1": "6 Te (4 at 3.67 and 2 at 3.75 Å) [KTe₆ octahedron, angles 80 to 100°]", "K2": "6 Te (2 at 3.43 and 4 at 3.44 Å) [KTe₆ octahedron, angles 80 to 100°]", "Ba": "6 Te (4 at 3.41 and 2 at 3.43 Å) [BaTe₆ octahedron, angles 81 to 99°]", "Pa": "6 Te (2 at 3.07 and 4 at 3.17 Å) [PaTe₆ octahedron, angles 84 to 96°]", "Te1": "1 Pa at 3.07 Å, 2 Ba at 3.41 Å and 3 K (2 at 3.44 and 1 at 3.75 Å)", "Te2": "2 Pa at 3.17 Å, 3 K (1 at 3.43 and 2 at 3.67 Å) and 1 Ba at 3.43 Å"}, "lowest_mixture_of_other_formulas": [{"formula": "K2PaTe3", "space_group": "C2/m", "share_of_atoms": 0.75, "formation_energy_eV_per_atom": -1.274, "structure_is_by_analogy": true}, {"formula": "BaTe", "space_group": "Fm-3m", "share_of_atoms": 0.25, "formation_energy_eV_per_atom": -2.114, "structure_is_from": "the Materials Project"}], "energy_above_that_mixture_meV_per_atom": 29}, "structure": {"cell": {"a": 8.351, "b": 4.716, "c": 8.477, "beta": 108.39}, "sites": [["K", "1a", 0, 0, 0], ["K", "1e", 0.5, 0.5, 0], ["Ba", "1f", 0, 0.5, 0.5], ["Pa", "1g", 0.5, 0, 0.5], ["Te", "2m", 0.2738, 0, 0.7242], ["Te", "2n", 0.2857, 0.5, 0.2845]], "relaxed_in": "r²SCAN+rVV10", "before_relaxation": {"source": "a calculated one from the Alexandria database", "space_group": "P2/m", "cell": {"a": 8.424, "b": 4.746, "c": 8.644, "beta": 108.28}, "sites": [["K", "1a", 0, 0, 0], ["K", "1e", 0.5, 0.5, 0], ["Ba", "1f", 0, 0.5, 0.5], ["Pa", "1g", 0.5, 0, 0.5], ["Te", "2m", 0.2753, 0, 0.7204], ["Te", "2n", 0.2889, 0.5, 0.2894]]}}, "notes_on_the_results": {"notes": ["Through its 6 Te, Ba shares edges with 2 Ba and 4 Pa. Through its 6 Te, Pa shares edges with 4 Ba and 2 Pa. That count leaves out K.", "Spin–orbit coupling changes the gap by at most a third, and on average narrows the direct gaps by under a third of the least one, so the bands are taken not to be inverted by it."]}, "run_times": {"relaxation_and_ground_state": ["The learned potential PET-MAD, first guess at the structure, which DFT may not use (8 atoms): 11 s on 4 vCPUs (AMD EPYC).", "r²SCAN+rVV10 single point, 8 runs (8 atoms, spin-polarised): from 72 s (54 k-points, light settings) to 2.4 min (32 k-points) on 4 vCPUs (Intel Xeon), summing to 13 min.", "r²SCAN+rVV10 single point, 4 runs (spin-polarised): from 48 s (16 atoms, 30 k-points, light settings) to 2.8 min (8 atoms, 128 k-points) on 16 vCPUs (Intel Xeon), summing to 5.6 min.", "r²SCAN+rVV10 relaxation, 5 runs (spin-polarised): from 2.5 min (8 atoms, 120 k-points, 4 steps) to 14 min (16 atoms, 70 k-points, 6 steps) on 16 vCPUs (Intel Xeon), summing to 28 min.", "r²SCAN+rVV10 single point (8 atoms, 54 k-points, light settings): 16 s on 4 vCPUs (Intel Xeon).", "r²SCAN+rVV10 single point, 4 runs (16 atoms, spin-polarised, light settings): from 22 s (3×3×3 k-mesh) to 42 s (36 k-points) on 16 vCPUs (Intel Xeon), summing to 2.1 min.", "r²SCAN+rVV10 single point with band energies, 3 runs (16 atoms, spin-polarised): from 2.0 min (18 k-points, bands at 14 k-points) to 4.6 min (70 k-points, bands at 102 k-points) on 16 vCPUs (Intel Xeon), summing to 10 min.", "r²SCAN+rVV10+SOC single point with band energies, 2 runs (16 atoms, 18 k-points): 10 min (bands at 14 k-points) and 69 min (with a search for the band edges over many further k-points) on 16 vCPUs (Intel Xeon).", "Together these used 34 vCPU-hours."]}}